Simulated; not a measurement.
{"formula": "WFeAl", "space_group": "I4mm", "property": "Bader charges", "method": {"name": "r²SCAN, with Bader's analysis of the density", "program": "our DFT code", "known_error": "In our tests on over 100 crystals, our DFT code's and VASP's mean charges of an element differed by 0.01 e in the median, and by about 0.3 e at most, in perchlorates, where our DFT code's match a calculation with all the electrons."}, "notes": ["A Bader charge is not an oxidation state: in a salt it's usually smaller, and in an alloy it also counts how the atoms share the space.", "Our own script averages the atoms' charges, and gives any maximum of the density on a bond between two like atoms of a non-metal or metalloid to those atoms.", "Electrons between the atoms, as in an electride, count as an atom's unless the density has a maximum there.", "The values leave out spin–orbit coupling.", "The remaining notes are on the crystal's structure and ground state.", "r²SCAN puts the magnetic metals Cr, Fe and Co too low in energy beside many of their compounds, so one that has been made can seem unstable, most of all where that element is among its competing phases.", "r²SCAN can give a metal moments that are too large, or that the real one lacks, and can choose the wrong order."], "structure": {"cell": {"a": 2.873, "c": 9.778}, "sites": [["W", "2a", 0, 0, 0], ["Fe", "2a", 0, 0, 0.3412], ["Al", "2a", 0, 0, 0.6908]], "relaxed_in": "r²SCAN", "starting_structure": "a calculated one from the Alexandria database"}, "values": {"mean_charges_e": {"W": -0.56, "Fe": -0.93, "Al": 1.49}, "mean_basin_volumes_Å3": {"W": 18.7, "Fe": 14.4, "Al": 7.2}}, "ground_state": {"method": "r²SCAN", "program": "our DFT code", "energy_above_hull_meV_per_atom": 117, "magnetic_order": "antiferromagnetic"}, "run_times": {"this_property": ["Our DFT code, r²SCAN single point with Bader charges (6 atoms, 1,050 k-points, spin-polarised): 87 s on 4 vCPUs (Intel Xeon)."]}}